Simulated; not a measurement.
{"formula": "MgNi2Si2", "space_group": "Cmcm", "property": "relaxed structure and formation energy", "method": {"name": "r²SCAN", "program": "dft", "known_error": "On alloys and other crystals with few anions or none in our tests, it missed measured formation enthalpies by 0.05 eV per atom and volumes by 1.5% on average. Its competing phases and elements may have used any of our builds. Put on one zero, their energies agreed within 0.13 meV per atom in nine of ten, but about one magnetic run in fifty ended in another state."}, "notes": ["A learned potential took the relaxation's first steps, and DFT finished it. No distortion of lower symmetry was looked for, except any that an order of spins or orbitals brings, so the crystal may be unstable against one.", "The hull is built from a list of measured and predicted phases of these elements, in the same method. Most of those were relaxed by a learned potential and then loosely by DFT, which in a few left the potential's cell as it was.", "In our tests the cohesive energies of 22 transition metals missed by 0.4 eV per atom on average, and a compound carries its elements' errors in proportion.", "The states at the Fermi level are averaged over about 0.1 eV.", "The formation energy is relative to hcp Mg, ferromagnetic fcc Ni and diamond Si."], "structure": {"cell": {"a": 6.333, "b": 5.116, "c": 8.611}, "sites": [["Mg", "4c", 0, 0.2021, 0.25], ["Ni", "8e", 0.2061, 0, 0], ["Si", "8f", 0, 0.3126, 0.6061]], "relaxed_in": "r²SCAN", "before_relaxation": {"source": "a calculated one from the Alexandria database", "space_group": "Cmcm", "cell": {"a": 6.401, "b": 5.174, "c": 8.628}, "sites": [["Mg", "4c", 0, 0.2031, 0.25], ["Ni", "8e", 0.2062, 0, 0], ["Si", "8f", 0, 0.3123, 0.6066]]}}, "values": {"formation_energy_eV_per_atom": -0.403, "energy_above_hull_meV_per_atom": 46, "cohesive_energy_eV_per_atom": 4.47, "band_gap_eV": 0.0, "states_at_fermi_level_per_eV_per_atom": 0.33, "unenhanced_sommerfeld_coefficient_mJ_per_K2_per_mol_of_atoms": 0.77, "density_g_per_cm3": 4.71, "volume_Å3_per_atom": 13.95, "magnetic_order": "none", "dimensions_of_bonding": 3, "is_polar": false, "nearest_neighbours_Å": {"Ni–Si": 2.26, "Mg–Ni": 2.72}, "neighbours": {"Mg": "8 Ni (4 at 2.72 and 4 at 3.23 Å) and 10 Si at 2.77 to 3.40 Å", "Ni": "4 Si (2 at 2.26 and 2 at 2.28 Å), 3 Ni (1 at 2.61 and 2 at 2.62 Å) and 4 Mg (2 at 2.72 and 2 at 3.23 Å)", "Si": "4 Ni (2 at 2.26 and 2 at 2.28 Å), 2 Si at 2.48 and 2.65 Å and 5 Mg at 2.77 to 3.40 Å"}, "lowest_mixture_of_other_formulas": [{"formula": "MgNiSi", "space_group": "Pnma", "share_of_atoms": 0.6, "formation_energy_eV_per_atom": -0.431, "structure_is_by_analogy": true}, {"formula": "NiSi", "space_group": "Pnma", "share_of_atoms": 0.4, "formation_energy_eV_per_atom": -0.475, "structure_is_from": "the Materials Project"}], "energy_above_that_mixture_meV_per_atom": 46}, "notes_on_the_results": {"notes": ["Another structure of this formula, one built by analogy with a form of CaNi₂Si₂, in space group I4/mmm, lies 6 meV per atom above the crystal.", "The relaxed crystal is itself among the listed phases, one from Alexandria.", "No lower state came from starting with parallel spins."]}, "run_times": {"relaxation_and_ground_state": ["The learned potential PET-OMat, first guess at the structure, which DFT may not use (10 atoms): 9 s on 4 vCPUs (AMD EPYC).", "r²SCAN single point, 5 runs (10 atoms): from 6 s (72 k-points, spin-polarised) to 19 s (288 k-points, spin-polarised, light settings) on 4 vCPUs, summing to 59 s.", "r²SCAN relaxation, 2 runs (10 atoms, 5 steps): 10 s (288 k-points) and 39 s (640 k-points) on 4 vCPUs.", "r²SCAN single point with band energies (10 atoms, 400 k-points, bands at 260 k-points): 7 s on 16 vCPUs (AMD EPYC).", "Together these used 9.7 vCPU-minutes."]}}